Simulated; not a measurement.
{"formula": "NaScGe2O6", "space_group": "C2/c", "property": "band gap under pressure", "method": {"name": "r²SCAN, from cells of slightly less and more volume with the shape and atoms relaxed, at 0 K", "program": "dft", "known_error": "In our tests of r²SCAN on nine mostly stiff crystals without moments, the gap's dE/d ln V was on average 1.0 eV from the measured one and its dE/dP 7 meV per GPa, though a soft crystal's error per GPa can be many times that."}, "notes": ["The remaining notes are on the crystal's structure and ground state.", "The gap in r²SCAN is typically 20 to 30% too narrow, by our tests."], "caution": "Some of these results are doubtful; see the notes after them.", "structure": {"cell": {"a": 10.213, "b": 9.132, "c": 5.583, "beta": 107.47}, "sites": [["Na", "4e", 0, 0.1977, 0.25], ["Sc", "4e", 0, 0.599, 0.25], ["Ge", "8f", 0.2107, 0.0917, 0.7586], ["O", "8f", 0.1104, 0.4185, 0.1379], ["O", "8f", 0.1397, 0.0088, 0.9773], ["O", "8f", 0.1408, 0.2635, 0.6882]], "relaxed_in": "r²SCAN", "starting_structure": "a measured one from the Crystallography Open Database"}, "values": {"gap_slope_with_pressure_meV_per_GPa": null, "gap_slope_with_log_volume_eV": null, "least_direct_gap_slope_with_log_volume_eV": null, "hydrostatic_bulk_modulus_GPa": 77.4}, "measured": ["Measured: bulk modulus 79 GPa (single crystal, single-crystal X-ray diffraction in a diamond-anvil cell)."], "ground_state": {"method": "r²SCAN", "program": "dft", "energy_above_hull_meV_per_atom": 0, "band_gap_eV": 4.5, "magnetic_order": "none"}, "notes_on_the_results": {"notes": ["With 2% less and more volume (steps of 0.02 in ln V), and the shape and atoms relaxed, the pressure changes by +1.53 and −1.56 GPa, which is a bulk modulus of 77.4 GPa. Each 1% of volume changes a by 0.35%, b by 0.39% and c by 0.42%, and the angles too.", "The r²SCAN gap changes by +47 meV when squeezed and by −60 meV when stretched. Those make no single slope. The squeezed side alone gives a dE/d ln V of −2.33 eV and the stretched side −3.01, and neither counts as a result.", "The least direct gap changes by +73 meV when squeezed and by −86 meV when stretched. Those make no single slope. The squeezed side alone gives a dE/d ln V of −3.65 eV and the stretched side −4.28, and neither counts as a result."]}, "run_times": {"this_property": ["r²SCAN relaxation in a fixed cell, 9 runs (20 atoms, 168 k-points): from 16 s (3 steps) to 31 s (5 steps) on 16 vCPUs (AMD EPYC), summing to 3.5 min.", "r²SCAN single point with band energies, 3 runs (20 atoms, 36 k-points): from 8 s to 11 s (both of those: bands at 58 k-points) on 16 vCPUs (AMD EPYC), summing to 28 s.", "Together these used 63 vCPU-minutes."]}}